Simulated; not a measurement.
{"formula": "Rh5CuZn4", "space_group": "P4/mmm", "property": "optical response and colour of a metal", "method": {"name": "r²SCAN", "program": "dft", "known_error": "In our tests on 21 metals, its reflectance near 633 nm missed the measured one by 4 percentage points in the median, but by 19 to 28 in copper, TiN and AuAl₂, and in an earlier test by 38 in VN."}, "notes": ["The spectrum is that of independent particles, without local fields or spin–orbit coupling. The free electrons' damping isn't calculated, but taken as 0.1 eV. The transitions between bands are smeared by 0.1 eV, and their lifetimes, which would smooth peaks and dips, are left out.", "A reflectance is a flat surface's at normal incidence, and the colour is that of its mirror reflection in daylight. They and ε are means over polarisations. The film is free-standing and has that mean ε, and the sunlight is AM1.5G. The sphere is far smaller than the wavelength, and a value for a range is a mean over photon energy. The dip is the lowest clear local minimum from 390 to 750 nm, and its place is only rough.", "These are the figures of the magnetic order that is given, and can change much with that order. The plasma energy and colour can be far off if the moments are false.", "The lowest plasmon is taken as the first energy at which ε₁ rises through zero with an ε₂ under 2, or under 5 if that zero is sharp. The strongest peak of energy loss can lie far higher. Over 8 eV ε₁ often grazes zero, so the plasmon can be many eV wide, and another zero could have counted. Its energy hasn't been tested against measurement."], "caution": "The crystal's structure or ground state is in some doubt; see the notes after the results.", "values": {"unscreened_plasma_energy_of_free_electrons_eV": 6.16, "least_unscreened_plasma_energy_over_polarisations_eV": 5.25, "polarisation_of_plasmon_and_onset": "across c", "lowest_plasmon_eV": 19.28, "interband_onset_eV": null, "reflectance_percent": {"450 nm": 54, "550 nm": 50, "633 nm": 50, "650 nm": 52}, "permittivity_at_633_nm": {"ε1": -2.5, "ε2": 12}, "dip_in_reflectance": {"wavelength_nm": 600, "reflectance_percent": 49}, "interband_ε2": {"0.5 eV": 82, "0.75 eV": 32, "1 eV": 18, "1.25 eV": 13, "1.5 eV": 11, "2 eV": 12, "3 eV": 12, "5 eV": 4.7}, "plasmonic_quality_−ε1/ε2_at_633_nm": 0.2, "colour_CIELAB": {"L*": 76, "a*": 0, "b*": -3, "C*": 3}, "sunlight_absorbed_by_an_opaque_piece_percent": 33, "daylight_through_a_10_nm_film_percent": 30, "width_of_hyperbolic_range_eV": 0.0, "absorption_of_a_small_sphere_in_water_um2_per_um3": {"400 to 700 nm": 19, "700 to 1350 nm": 5.7}, "mean_interband_ε2_from_800_to_2500_nm": 25}, "structure": {"cell": {"a": 2.978, "c": 14.884}, "sites": [["Rh", "1a", 0, 0, 0], ["Rh", "2g", 0, 0, 0.2009], ["Rh", "2g", 0, 0, 0.4024], ["Cu", "1d", 0.5, 0.5, 0.5], ["Zn", "2h", 0.5, 0.5, 0.1004], ["Zn", "2h", 0.5, 0.5, 0.3016]], "relaxed_in": "r²SCAN", "starting_structure": "a calculated one from the Alexandria database"}, "ground_state": {"method": "r²SCAN", "program": "dft", "energy_above_hull_meV_per_atom": 39, "magnetic_order": "ferromagnetic", "kind_of_order_is_decided_in_this_method": false}, "notes_on_the_results": {"notes": ["The free electrons' plasma energy is 6.16 eV (6.6 across c and 5.3 along c). The plasmon is given for light polarised across c, where the crystal conducts best. That polarisation's ε₁ first rises through zero at 4.81 eV, but with an ε₂ of 4.7 that is too damped to count as a plasmon. With such a loss a zero counts only if its width is under a fifth of its energy, and this one's width is 3.12 eV. The lowest zero that is sharp, or has little loss, is the plasmon at 19.28 eV.", "Up to 8 eV, the mean ε₂ of the transitions between bands has local peaks of 16 at 2.4 eV and 6.9 at 5.6 eV. For light polarised across c, the ε₂ of the transitions between bands is already over 1 at 0.3 eV, the lowest energy that is looked at, so no onset is given. A clear window, in which it stays under 1 just above the plasmon, is looked for only where the plasmon lies under 5 eV.", "Between 0.5 and 5 eV, a small sphere of it in water absorbs with its most prominent peak at 4.44 eV, where its cross-section for each volume is 77 μm² per μm³ and ε is −1.4 + 5.3i. The sphere's plasmon needs ε₁ near −3.5 and a small ε₂.", "From 6.30 eV to 6.80 eV, ε₁ is negative for one polarisation and positive for another, and that is the widest of several such stretches. But to count as hyperbolic it has to be larger in size than ε₂ in both, and no such range is 0.05 eV wide. Within that stretch it comes nearest at 6.39 eV, where ε is −0.51 + 4.8i across c and 0.45 + 4.1i along c.", "The remaining notes are on the crystal's structure and ground state.", "The magnetic order is undecided, since the lowest states are too close to rank with confidence. DFT often gives a metal weak moments that the real one lacks, so this one's may not be real.", "The ground state leaves out spin–orbit coupling, which is strong on Rh, and can change or remove the moments, and with them the order and any gap."]}, "run_times": {"this_property": ["r²SCAN single point with independent-particle optics (10 atoms, 676 k-points, 338-point k-mesh for the optics, 146 bands, k·p interpolation between the k-points, spin-polarised): 5.0 min on 4 vCPUs (AMD EPYC)."]}}